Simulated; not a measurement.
{"formula": "RbAlSi3O8", "space_group": "P-1", "property": "relaxed structure and formation energy", "method": {"name": "r²SCAN", "program": "dft", "known_error": "On oxides and halides in our tests, it missed measured formation enthalpies by 0.07 eV per atom and volumes by 1% on average. Its competing phases and elements may have used any of our builds. Put on one zero, their energies agreed within 0.13 meV per atom in nine of ten, but about one magnetic run in fifty ended in another state."}, "notes": ["A learned potential took the relaxation's first steps, and DFT finished it. No distortion of lower symmetry was looked for, except any that an order of spins or orbitals brings, so the crystal may be unstable against one.", "The hull is built from a list of measured and predicted phases of these elements, in the same method. Most of those were relaxed by a learned potential and then loosely by DFT, which in a few left the potential's cell as it was.", "A label such as Si1 counts that element's sites, in the structure's order.", "The formation energy is relative to bcc Rb, fcc Al, diamond Si and O₂ molecules.", "The relaxed crystal is itself among the listed phases, one from the Materials Project.", "The gap in r²SCAN is typically 20 to 30% too narrow, by our tests."], "values": {"formation_energy_eV_per_atom": -3.048, "energy_above_hull_meV_per_atom": 0, "cohesive_energy_eV_per_atom": 6.21, "band_gap_eV": 5.66, "gap_is_direct": false, "least_direct_gap_eV": 5.74, "density_g_per_cm3": 2.87, "volume_Å3_per_atom": 14.44, "magnetic_order": "none", "dimensions_of_bonding": 3, "is_polar": false, "nearest_neighbours_Å": {"Si–O": 1.59, "Al–O": 1.74, "Rb–O": 2.97}, "neighbours": {"Rb": "10 O at 2.97 to 3.30 Å", "Al": "4 O (2 at 1.74 and 2 at 1.75 Å) [AlO₄ tetrahedron, angles 106 to 113°]", "Si1, Si2 and Si3": "4 O at 1.59 to 1.64 Å [SiO₄ tetrahedron, angles 104 to 115°]", "O1": "1 Si at 1.59 Å, 1 Al at 1.75 Å (Si–O–Al 144°) and 2 Rb at 3.01 and 3.05 Å", "O2, O4 and O7": "1 Si at 1.59 to 1.60 Å, 1 Al at 1.74 to 1.75 Å (Si–O–Al 131 to 150°) and 1 Rb at 2.97 to 3.11 Å", "O3 and O8": "2 Si at 1.62 to 1.64 Å (142 to 155° apart) and 1 Rb at 3.12 to 3.21 Å", "O5": "2 Si at 1.63 and 1.64 Å (129° apart) and 1 Rb at 3.30 Å", "O6": "2 Si at 1.62 and 1.64 Å (143° apart) and 2 Rb at 2.98 and 3.27 Å"}, "shortest_distances_of_other_pairs_Å": {"Si–Si": 2.95, "Al–Si": 3.05, "Rb–Si": 3.65, "Rb–Al": 3.71}, "lowest_mixture_of_other_formulas": [{"formula": "RbAlSi2O6", "space_group": "I4_1/a", "share_of_atoms": 0.769, "formation_energy_eV_per_atom": -3.043, "structure_is_by_analogy": true}, {"formula": "SiO2", "space_group": "P3_221", "share_of_atoms": 0.231, "formation_energy_eV_per_atom": -3.021, "structure_is_from": "the Materials Project"}], "energy_above_that_mixture_meV_per_atom": -10}, "measured": ["Measured on RbAlSi3O8 (Rb-feldspar, C2/m): density 2.93 g/cm³.", "Measured on RbAlSi3O8 (Rb-feldspar, C2/m): density 2.93 g/cm³ (from X-ray cell)."], "structure": {"cell": {"a": 7.274, "b": 7.732, "c": 7.993, "alpha": 111.41, "beta": 104.64, "gamma": 104.21}, "sites": [["Rb", "2i", 0.1417, 0.2958, 0.2873], ["Al", "2i", 0.2167, 0.8179, 0.2028], ["Si", "2i", 0.2323, 0.1976, 0.8262], ["Si", "2i", 0.3395, 0.6, 0.8445], ["Si", "2i", 0.35, 0.8351, 0.6036], ["O", "2i", 0.0177, 0.1509, 0.8514], ["O", "2i", 0.2192, 0.6628, 0.9826], ["O", "2i", 0.2385, 0.9898, 0.683], ["O", "2i", 0.2551, 0.7239, 0.3708], ["O", "2i", 0.2735, 0.3567, 0.7376], ["O", "2i", 0.2805, 0.6568, 0.6667], ["O", "2i", 0.406, 0.056, 0.3016], ["O", "2i", 0.4126, 0.2953, 0.0411]], "relaxed_in": "r²SCAN", "before_relaxation": {"source": "a calculated one from the Materials Project", "space_group": "P-1", "cell": {"a": 7.363, "b": 7.787, "c": 8.1, "alpha": 111.22, "beta": 105.4, "gamma": 103.29}, "sites": [["Rb", "2i", 0.1462, 0.2963, 0.2933], ["Al", "2i", 0.2193, 0.8174, 0.203], ["Si", "2i", 0.2295, 0.2014, 0.8246], ["Si", "2i", 0.3427, 0.6043, 0.8468], ["Si", "2i", 0.3502, 0.8404, 0.6056], ["O", "2i", 0.0168, 0.1539, 0.8507], ["O", "2i", 0.2226, 0.6675, 0.9835], ["O", "2i", 0.2351, 0.9944, 0.6793], ["O", "2i", 0.2579, 0.726, 0.3734], ["O", "2i", 0.2711, 0.3608, 0.7365], ["O", "2i", 0.2841, 0.6642, 0.6708], ["O", "2i", 0.4071, 0.0515, 0.2971], ["O", "2i", 0.4101, 0.2981, 0.0393]]}}, "notes_on_the_results": {"notes": ["Through its 4 O, Al shares corners with 4 Si. Through their 4 O, Si1 and Si2 each share corners with 1 Al and 3 Si (Si–O–Si 129 to 155°). Through its 4 O, Si3 shares corners with 2 Al and 2 Si (Si–O–Si 143 to 155°). That count leaves out Rb.", "Another structure of this formula, one from the Materials Project in space group C2, lies 5 meV per atom above the crystal, which counts as a tie, and has nearly the same volume.", "No moments survive from a start with parallel spins.", "The band gap is indirect, from the zone-boundary point k = (0.5, 0, −0.5) to Γ. The least direct gap lies at Γ. Here k is in the reciprocal axes of the conventional cell."]}, "run_times": {"relaxation_and_ground_state": ["The learned potential PET-MAD, first guess at the structure, which DFT may not use (26 atoms): 16 s on 4 vCPUs (AMD EPYC).", "r²SCAN single point, 2 runs (26 atoms): 18 s (36 k-points, spin-polarised) and 85 s (120 k-points) on 4 vCPUs (Intel Xeon).", "r²SCAN relaxation (26 atoms, 36 k-points, 5 steps): 19 s on 4 vCPUs (Intel Xeon 6975P-C).", "r²SCAN single point with band energies, 2 runs (26 atoms, 36 k-points): 28 s (bands at 124 k-points) and 42 s (bands at 29 k-points) on 4 vCPUs (Intel Xeon).", "Together these used 14 vCPU-minutes."]}}